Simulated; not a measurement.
{"formula": "Mg2Ni2In", "space_group": "Immm", "property": "plasma frequency and Fermi velocity", "method": {"name": "r²SCAN", "program": "The DFT code and BoltzTraP2 26.3.1", "known_error": "In our tests on 28 metals, its plasma frequencies missed the measured ones by 13% in the median and were mostly too high, most of all in the magnets Fe and FeSn, at 1.7 and 2.6 times the measured."}, "notes": ["BoltzTraP2 interpolated the bands from 463 irreducible k-points. The sums over the Fermi surface are at 300 K, without spin–orbit coupling. The plasma frequency is Drude's, unscreened. All electrons are taken to have one mean free path λ, which isn't calculated. Correlations that make electrons heavier are left out."], "values": {"plasma_frequency_eV": 5.52, "rms_fermi_velocity_1e5_m_per_s": 6.69, "resistivity_times_mean_free_path_1e-16_ohm_m2": 11.6, "lowest_plasma_frequency_eV": 4.2, "highest_plasma_frequency_eV": 6.56, "resistivity_times_mean_free_path_along_best_axis_1e-16_ohm_m2": 8.17, "resistivity_times_mean_free_path_along_worst_axis_1e-16_ohm_m2": 19.7}, "structure": {"cell": {"a": 4.15, "b": 5.308, "c": 7.448}, "sites": [["Mg", "4i", 0, 0, 0.3027], ["Ni", "4g", 0, 0.2808, 0], ["In", "2b", 0, 0.5, 0.5]], "relaxed_in": "r²SCAN", "starting_structure": "a calculated one from the Alexandria database"}, "ground_state": {"method": "r²SCAN", "program": "dft", "energy_above_hull_meV_per_atom": 39, "magnetic_order": "none"}, "notes_on_the_results": {"notes": ["The plasma frequency is 6.56 eV along a, 5.54 along c and 4.20 along b, with a root mean square of 5.52. On their own k-mesh, these sums have 0.43 states per eV and atom at the Fermi level.", "The resistivity times λ is 8.17 × 10⁻¹⁶ Ω m² along a, 11.7 along c and 19.7 along b, with a harmonic mean of 11.6."]}, "run_times": {"this_property": ["r²SCAN single point with band energies, 3 runs (5 atoms, 576 k-points): from 16 s (bands at 463 k-points) to 20 s (bands at 320 k-points) on 4 vCPUs (Intel Xeon), summing to 53 s.", "BoltzTraP2, band interpolation and Boltzmann transport, 2 runs (5 atoms, 3 bands): 9 s (188 irreducible k-points) and 10 s (463 irreducible k-points) on 4 vCPUs (Intel Xeon).", "Together these used 4.8 vCPU-minutes."]}}